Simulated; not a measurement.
{"material": "amorphous Ge₃₆Sb₃₄Te₃₀", "nominal_atomic_percent": {"Ge": 36.0, "Sb": 34.0, "Te": 30.0}, "how_its_cells_were_made": "A learned potential (a NEP) cooled 6 melts of about 100 atoms (starting temperature 1200 K) at 0.7 K/ps, under 0.3 GPa, and another, PET-MAD, annealed them. VASP, in r²SCAN+rVV10 without spin, then relaxed each glass's atoms and volume at 0 K. The melts were cooled under a load, which was chosen to bring six trial glasses near their measured densities. So fast a quench leaves more disorder than a real glass has, and the composition may really crystallise or unmix.", "cell": "Number 4 of 6. One cell's values scatter about the glass's.", "atoms_in_the_cell": {"Ge": 36, "Sb": 34, "Te": 30}, "structure": {"method": "A learned potential's quench, last relaxed in r²SCAN+rVV10 by our DFT code.", "cubic_cell_side_angstrom": 14.459, "positions_angstrom": {"Ge": [[4.8, 8.02, 8.66], [0.84, 10.98, 0.68], [4.39, 6.36, 5.11], [11.9, 12.17, 10.34], [11.95, 4.46, 7.37], [6.35, 2.38, 0.08], [9.55, 4.53, 13.85], [4.05, 6.14, 1.26], [5.78, 11.32, 9.9], [13.46, 12.59, 14.34], [6.26, 13.9, 3.13], [5.92, 9.72, 11.93], [0.78, 9.43, 10.95], [4.11, 4.26, 11.74], [9.6, 12.62, 4.44], [6.71, 14.26, 11.83], [10.86, 6.68, 7.54], [3.96, 9.64, 13.55], [9.4, 11.81, 13.23], [14.24, 9.51, 4.6], [7.11, 1.1, 4.77], [0.12, 2.77, 12.56], [6.61, 3.36, 3.83], [12.01, 9.65, 5.75], [2.72, 12.0, 2.34], [0.97, 13.75, 10.4], [2.77, 7.52, 14.06], [9.47, 0.5, 5.04], [11.69, 10.98, 13.8], [2.61, 0.15, 5.03], [4.3, 12.95, 4.19], [5.31, 0.32, 1.02], [3.74, 6.13, 7.5], [5.02, 4.43, 14.12], [0.45, 11.8, 3.77], [1.69, 2.91, 9.22]], "Sb": [[7.29, 4.13, 7.55], [6.96, 5.98, 4.48], [0.26, 8.25, 0.39], [8.5, 6.41, 8.98], [10.18, 1.07, 12.38], [5.58, 7.19, 11.02], [7.16, 12.17, 7.69], [14.17, 3.17, 2.0], [7.71, 1.47, 8.73], [1.49, 9.27, 6.63], [9.34, 14.06, 0.31], [0.77, 0.68, 3.06], [9.42, 10.76, 6.33], [2.74, 6.56, 11.54], [3.41, 8.81, 4.57], [10.3, 1.1, 7.51], [4.69, 4.03, 8.93], [7.48, 9.74, 4.21], [12.58, 6.22, 13.21], [11.05, 2.1, 3.53], [11.97, 3.18, 9.8], [12.03, 14.29, 1.45], [14.26, 4.12, 5.95], [12.99, 5.38, 3.59], [5.75, 0.29, 6.94], [12.63, 8.58, 8.23], [12.7, 9.03, 12.24], [0.59, 7.42, 3.16], [7.51, 2.36, 12.13], [7.98, 11.97, 2.43], [12.06, 12.22, 3.43], [5.3, 10.9, 5.67], [2.73, 5.09, 3.39], [6.44, 7.37, 1.89]], "Te": [[3.53, 10.28, 8.95], [3.19, 2.02, 6.84], [10.71, 6.53, 0.83], [10.46, 5.51, 11.26], [11.37, 12.92, 7.75], [13.54, 14.19, 12.28], [4.67, 13.67, 10.3], [10.76, 7.42, 4.98], [2.71, 2.0, 11.63], [14.31, 11.39, 9.3], [10.76, 9.53, 10.14], [7.07, 8.41, 7.44], [11.44, 9.96, 1.81], [2.01, 11.24, 12.69], [1.1, 12.74, 6.17], [9.98, 3.87, 5.65], [4.22, 2.71, 3.05], [11.79, 2.8, 14.0], [14.15, 1.09, 8.82], [7.04, 6.11, 13.85], [2.67, 14.3, 0.81], [13.22, 1.43, 5.24], [14.27, 4.73, 10.57], [8.26, 3.07, 1.73], [4.69, 10.34, 1.48], [6.05, 12.81, 13.88], [8.75, 12.82, 10.83], [1.28, 4.31, 0.03], [8.12, 9.5, 13.35], [1.15, 6.57, 7.59]]}}, "density": {"method": "The volume that VASP's r²SCAN+rVV10 gave after the learned potential's quench.", "known_error": "It was about 4% under the measured density in 32 chalcogenide glasses and films.", "g_per_cm3": 5.81}, "thermal_conductivity": {"method": "Calculated by the harmonic theory of Allen and Feldman, in r²SCAN+rVV10 without spin, by our plane-wave PAW DFT code. That relaxed the cell's atoms again at its volume, to 0.003 eV/Å, and found its force constants by perturbation theory, at 300 eV and Γ. They were interpolated to 4×4×4 wavevectors. The long-ranged forces of the Born charges are left out in this cell, where the filled and empty levels at that k-point, which may be a defect's, lie within 0.5 eV, and the levels there are smeared by 0.05 eV. A mode's diffusivity sums its couplings to the others by the heat flux, and we gave that sum's delta function a Gaussian's standard deviation of 0.33 meV, which is four spacings of the lower half of the modes. The modes have Bose–Einstein statistics, and the structure is frozen at every temperature. Anharmonicity, the long free paths of sound waves, any electrons' heat and a film's interfaces are left out.", "known_error": "It usually reads low, and it failed its check on changes. For about 35 chalcogenide glasses and films at room temperature, it gave a median of about 0.75 of the measured value, and 0.6 to 1.15 for eight in ten. Most bulk selenides read about 0.7, as did Ge₂Sb₂Te₅, the best-measured film, while one laboratory's films and two Te-rich glasses mostly read high. It followed the changes among bulk Ge–Ga–Se glasses, but among like tellurides it did worse than assuming none. Other temperatures are unchecked, and many such glasses soften or crystallise below 600 K.", "at_300_k_w_per_m_k": 0.182, "along_x_y_and_z_at_300_k_w_per_m_k": [0.183, 0.186, 0.179], "by_temperature_w_per_m_k": {"100 K": 0.169, "150 K": 0.177, "200 K": 0.18, "250 K": 0.181, "300 K": 0.182, "400 K": 0.183, "500 K": 0.183, "600 K": 0.184}}, "run_times": ["r²SCAN+rVV10 relaxation, perturbation theory and Allen–Feldman sums in our DFT code (100 atoms): 941 s on 16 vCPUs (AMD EPYC)."]}